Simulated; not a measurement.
{"formula": "HgZnNiF6", "space_group": "P-31c", "property": "band gap", "method": {"name": "HSE06, without phonons or spin–orbit coupling, but for the values that name the coupling", "program": "dft", "known_error": "In our tests on 44 magnetic insulators of 3d metals, HSE06 missed the measured gap, mostly an edge of absorption, by 0.7 eV on average, and was usually too wide."}, "notes": ["HSE06's band edges were sought on its k-mesh, at points where the ground state's bands lie at or near their edges, and where its own levels pointed to a narrower gap. So a place that symmetry doesn't fix is usually taken from those bands, and is only rough.", "Excitations within a partly filled d shell can absorb light far below this gap.", "That is with the moments along c, and is only an estimate, since a magnet's band edges may be other states in the two methods.", "Coordinates of k are in the reciprocal axes of the conventional cell.", "The remaining notes are on the crystal's structure and ground state.", "r²SCAN+U can choose the wrong magnetic order, or give one to a crystal that really has none."], "caution": "The crystal's structure or ground state is in some doubt; see the notes after the results.", "structure": {"cell": {"a": 5.277, "c": 9.729}, "sites": [["Hg", "2b", 0, 0, 0], ["Zn", "2c", "1/3", "2/3", 0.25], ["Ni", "2d", "2/3", "1/3", 0.25], ["F", "12i", 0.0032, 0.3599, 0.6384]], "relaxed_in": "r²SCAN+U (U = 2.4 eV on Ni)", "starting_structure": "a calculated one from the Alexandria database"}, "values": {"band_gap_eV": 3.62, "gap_type": "indirect, but nearly direct", "valence_top_at": "near k = (0, 0, 0.33)", "conduction_bottom_at": "Γ", "least_direct_gap_eV": 3.65, "least_direct_gap_at": "Γ", "band_gap_with_spin_orbit_eV": 3.58, "sizes_of_the_largest_moments_within_atomic_spheres_μB": {"Ni": 1.76}}, "ground_state": {"method": "r²SCAN+U", "program": "dft", "energy_above_hull_meV_per_atom": 22, "band_gap_eV": 2.5, "band_gap_with_spin_orbit_eV": 2.45, "magnetic_order": "antiferromagnetic", "kind_of_order_is_decided_in_this_method": false}, "notes_on_the_results": {"notes": ["At their nearest, the two edges' k-points lie 0.22 Å⁻¹ apart.", "The gap with spin–orbit coupling is HSE06's, less the 0.04 eV that the coupling takes from the gap in r²SCAN+U on this structure.", "The remaining notes are on the crystal's structure and ground state.", "The magnetic order is undecided, since the lowest states are too close to rank with confidence.", "The gap depends on the order: in r²SCAN+U and on the same k-points, another state, with a net moment of 2.0 μB per formula unit, has a gap that is 0.05 eV narrower."]}, "run_times": {"this_property": ["HSE06 single point with band energies (18 atoms, 48 k-points, bands at 3 k-points, spin-polarised): 91 s on 16 vCPUs (Intel Xeon)."]}}